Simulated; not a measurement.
{"formula": "NaGaO2", "space_group": "Pna2_1", "property": "point defect", "of": {"defect": "O vacancy", "site": ["O", "4a", 0.0398, 0.5888, 0.3617]}, "method": {"name": "DD-RSH-CAM supercell at one k-point, with the atoms held where r²SCAN left them after a search in PBEsol, and corrected for its size", "program": "VASP 6.6.1, with our DFT code for the band gap and the permittivities, and pydefect 0.10.1 for the correction", "known_error": "Seven anion vacancies' levels were 0.2 eV from measured ones on average."}, "notes": ["Only the nearest neighbours are listed, so longer bonds may be left out.", "In our tests on nine oxides of Zn, Cd or main-group metals, DD-RSH-CAM's gap was always wider than the measured one, by 0.7 eV on average. So this gap may be too wide, and levels may lie nearer one edge or both than is given.", "The remaining notes are on the crystal's structure and ground state.", "The gap in r²SCAN is typically 20 to 30% too narrow, by our tests."], "caution": "Some of these results are doubtful; see the notes after them.", "structure": {"cell": {"a": 5.516, "b": 7.189, "c": 5.284}, "sites": [["Na", "4a", 0.0673, 0.1225, 0], ["Ga", "4a", 0.0639, 0.6262, 0.0159], ["O", "4a", 0.0398, 0.5888, 0.3617], ["O", "4a", 0.1124, 0.1632, 0.4353]], "relaxed_in": "r²SCAN", "starting_structure": "a measured one from the Crystallography Open Database"}, "values": {"host_band_gap_eV": 6.95, "stable_charges": [2, 0], "further_charges_may_be_stable": true, "transition_levels": [{"charges": "+2/0", "above_valence_band_eV": 3.93, "below_conduction_band_eV": 3.02}]}, "ground_state": {"method": "r²SCAN", "program": "our DFT code", "energy_above_hull_meV_per_atom": 0, "magnetic_order": "none"}, "notes_on_the_results": {"notes": ["Charges from +2 to 0 were calculated, in a supercell of 64 atoms whose images lie 10.5 Å apart. There, at one mean-value k-point, away from Γ, VASP relaxed eight defect structures with PBEsol, and then, with r²SCAN, the best at each charge that the defect held. A relaxation stops, often at its first step in the second functional, once it is predicted to gain under 4 meV more in the first or 8 meV in the second, and that gain is counted. One that runs out of steps may have up to 50 meV left. The size correction (after Kumagai and Oba) uses a static permittivity of 5.3 to 6.8 by axis. Of two sites it is on the one that is lowest at a charge of +2, by 0.29 eV in PBEsol. Its other charges were started only there, and on another site its levels may differ.", "VASP then ran DD-RSH-CAM on three of the defect's structures and on the perfect cell, with the atoms held. Those are the states that were stable in r²SCAN or might become so, and the hybrid hasn't tested any other charge. The valence-band top is the perfect cell's highest level, moved by r²SCAN's step from its k-point to the true top, and the gap of 7.0 eV is DD-RSH-CAM's by our DFT code. DD-RSH-CAM's share of exact exchange falls from 100% at short range to 34% at long range, which is the inverse of the crystal's electronic permittivity, and is half way between at 0.4 Å.", "As the Fermi level rises through the gap, the defect's charge goes from +2 to 0. (+2/0) lies 3.93 eV above the valence-band top and 3.02 eV below the conduction-band bottom. It takes more than one electron at once (negative U), and there the charge +1 lies 0.13 eV higher. No negative state was found to be stable in the gap.", "Counting from the valence-band top, the study from r²SCAN's energies, in HSE06's gap of 4.7 eV, has (+2/0) at 2.10 eV. That puts (+2/0) 2.55 eV below HSE06's conduction-band bottom.", "At a charge of +2, one Ga atom nearby moves 1.0 Å away from the site, and then has 3 O at 1.81 Å, while one other Ga atom moves 0.5 Å away from the site. At a charge of 0, its 2 nearest Ga (at first 1.84 Å away) move about 0.25 Å inwards.", "At a charge of +1, DD-RSH-CAM leaves a force of 0.9 eV/Å, net of any in the perfect cell, on an atom of a localised state that misses being stable by 0.13 eV, so that state might gain up to some tenths of an eV by relaxing.", "No run was made at a negative charge, since the search stops where PBEsol shows no level of the defect's own for more electrons, so such a state isn't ruled out."]}, "run_times": {"this_property": ["Our DFT code, r²SCAN DFPT permittivity and Born charges with their ground state (16 atoms, 48 k-points, further k-points of its own for the field's response): 19 s on 16 vCPUs (Intel Xeon).", "Our DFT code, RPA@r²SCAN dielectric matrix at one q-point with its ground state (16 atoms, 2 k-points, 874 empty bands, 150 eV screening cutoff): 11 s on 16 vCPUs (AMD EPYC).", "Our DFT code, DD-RSH-CAM single point (16 atoms, 36 k-points): 54 s on 16 vCPUs (AMD EPYC).", "Our DFT code, DD-RSH-CAM's screened stand-in single point with band energies (16 atoms, 36 k-points, bands at 1 k-point): 53 s on 16 vCPUs (AMD EPYC).", "Our DFT code, r²SCAN single point (16 atoms, 48 k-points): 7 s on 4 vCPUs (AMD EPYC).", "Our DFT code, HSE06 single point with band energies (16 atoms, 36 k-points, bands at 1 k-point): 28 s on 16 vCPUs (Intel Xeon).", "Our DFT code, r²SCAN single point with band energies (16 atoms, 96 k-points, bands at 4 k-points): 17 s on 4 vCPUs (Intel Xeon 6975P-C).", "Our DFT code, r²SCAN DFPT Γ-point phonons, permittivity and Born charges with their ground state (16 atoms, 48 k-points, further k-points of its own for the field's response): 1.7 min on 4 vCPUs (Intel Xeon 6975P-C).", "pydefect, finite-size charge corrections, 9 runs: 2 to 3 s each on 4 vCPUs, summing to 20 s.", "Its runs, timed or not, include those on the perfect crystal, and the semilocal search for the defect's structures."]}}